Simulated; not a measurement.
{"formula": "RuSi", "space_group": "P2_13", "property": "a dopant's or impurity's charge states, levels and formation energy", "of": {"defect": "I on Si's site"}, "series": ["Guests on Si's site in RuSi (P2_13)", "I on Si's site in different crystals"], "results": {"r²SCAN": {"method": {"name": "r²SCAN supercell at one k-point, searched from several starting structures in PBEsol, corrected for its size, and set against HSE06's band edges, with the energies of the states that are stable or nearly so from a larger supercell of 160 atoms at four k-points", "program": "VASP 6.6.1 for the supercells and the alignment of the band edges, and our DFT code for the host's permittivities, gap in HSE06 and competing phases, with our own scripts for the search, the relaxations and the size correction", "known_error": "As it's run here, against 16 measured levels of s and p elements on a site (12 in Si or Ge), this method was 0.09 eV off on average, or 7% of the gap (34% at worst), where guessing mid-gap is 31% off. That passed our mark. It gave no value for 2 more. For impurities of all sorts it missed our pass mark in Ge, since it lacked over a fifth of the levels and it often mistook the change from one guest to another: 29 levels were 24% of the gap off on average, and mostly too high. The tests of the method as it's run here weren't blind: the calculation, and our rules for which values count, were refined after results on those cases had been seen, though nothing was fitted to them. Formation energies were checked only for 8 interstitial 3d metals in Si, and were 0.43 eV (16%) from measured ones on average, and mostly too low.", "formation_energies": "They are VASP's, all lowered by 0.03 eV, which is our DFT code's difference from it on single points at a charge of +2, each with its own elements. That is because VASP's PAW files here are lighter."}, "values": {"host_band_gap_in_HSE06_eV": 0.74, "stable_charges": [3, 2, 1], "further_charges_may_be_stable": true, "transition_levels": [{"charges": "+3/+2", "above_valence_band_eV": 0.35, "below_conduction_band_eV": 0.39}, {"charges": "+2/+1", "above_valence_band_eV": null, "below_conduction_band_eV": null}], "formation_energy_with_fermi_level_at_valence_band_top_eV": {"+3": 4.68, "+2": 5.03, "+1": null}, "formation_energy_with_fermi_level_in_mid_gap_eV": 5.77, "growth_for_these_energies": {"favours_the_defect": "most", "chemical_potentials_from_elements_at_0_K_eV": {"I": -1.06, "Si": -1.32}, "in_equilibrium_with": ["I₂ gas at 1000 K and 1 bar", "elemental Ru"]}, "unpaired_electrons": {"+3": 0, "+2": 1}, "capture_of_a_carrier": {"check_of_the_relaxation_energy": {"method": "r²SCAN in VASP, on its own structures, corrected for each cell's size", "in_the_first_supercell_at_one_k_point_eV": 0.02, "in_160_atoms_with_four_k_points_eV": 0.05, "doubt": "With the atoms held in the first supercell, that method's carrier may be mixed with its band, so that value isn't settled."}, "charge_before": 3, "captures": "electron", "zero_phonon_line_eV": 0.39, "relaxation_energy_eV": null, "mean_phonon_energy_meV": null, "huang_rhys_factor": null, "classical_barrier_to_nonradiative_capture_eV": null, "emission_peak_if_radiative_eV": null, "emission_width_at_300_K_eV": null}}, "bader_charges": {"method": "Bader's partition of r²SCAN's density in our DFT code, on VASP's structures and spins, in units of e. They are usually much smaller than formal charges.", "by_the_cell's_charge": {"+3": {"guest": 0.15, "atom_that_it_replaces": 0.77, "nearest_neighbours": [{"element": "Ru", "count": 7, "mean_charge": -0.61, "in_the_perfect_crystal": -0.77}, {"element": "Si", "count": 3, "mean_charge": 0.74, "in_the_perfect_crystal": 0.77}]}, "+2": {"guest": 0.14, "atom_that_it_replaces": 0.77, "nearest_neighbours": [{"element": "Ru", "count": 7, "mean_charge": -0.62, "in_the_perfect_crystal": -0.77}, {"element": "Si", "count": 4, "mean_charge": 0.74, "in_the_perfect_crystal": 0.77}]}}}, "second_code": {"method": "Our DFT code repeated the stable states in r²SCAN as single points on VASP's structures and spins, with its own PAW files and its own energies of the elements. It then searched each for a lower electronic state, with the spin free and the atoms held. The structures, the band edges, any change in a larger supercell and any hydrogen-like estimate are taken from the first calculation, so those aren't checked.", "levels_above_valence_band": {"(+3/+2)": {"VASP_eV": 0.35, "dft_eV": 0.37, "difference_as_percent_of_the_gap": 2.2}}, "formation_energy_from_the_elements_in_mid_gap": {"VASP_eV": 6.07, "dft_eV": 6.03, "difference_as_percent": -0.5}, "search_by_charge": {"+3": "It found no state more than 0.05 eV lower.", "+2": "It found no state more than 0.05 eV lower."}}}, "HSE06": {"method": {"name": "HSE06 supercell at one k-point, with the atoms relaxed from where r²SCAN left them after a search in PBEsol, and corrected for its size, with r²SCAN's changes of energy in a larger supercell of 160 atoms at four k-points", "program": "Our DFT code, after the semilocal runs in VASP 6.6.1, with our own scripts for the search, the relaxations and the size correction", "known_error": "As it's run here, against 18 measured levels of s and p elements on a site (13 in Si or Ge), this method was 0.08 eV off on average, or 9% of the gap (36% at worst), and mostly too high, where guessing mid-gap is 32% off. That passed our mark. For impurities of all sorts it missed our pass mark in Ge, since it lacked over a fifth of the levels and it often mistook the change from one guest to another: 30 levels were 24% of the gap off on average, and mostly too high. The tests of the method as it's run here weren't blind: the calculation, and our rules for which values count, were refined after results on those cases had been seen, though nothing was fitted to them."}, "values": {"host_band_gap_eV": 0.74, "stable_charges": [3, 2, 1, 0], "further_charges_may_be_stable": true, "transition_levels": [{"charges": "+3/+2", "above_valence_band_eV": 0.27, "below_conduction_band_eV": 0.47}, {"charges": "+2/+1", "above_valence_band_eV": 0.39, "below_conduction_band_eV": 0.35, "doubt": "One of its states may have a widely spread carrier, so it is less sure"}, {"charges": "+1/0", "above_valence_band_eV": null, "below_conduction_band_eV": null}]}}, "DD-RSH-CAM": {"method": {"name": "DD-RSH-CAM supercell at one k-point, with the atoms relaxed from where r²SCAN left them after a search in PBEsol, and corrected for its size, with r²SCAN's changes of energy in a larger supercell of 160 atoms at four k-points", "program": "Our DFT code, after the semilocal runs in VASP 6.6.1, with our own scripts for the search, the relaxations and the size correction", "known_error": "As it's run here, against 16 measured levels of s and p elements on a site (13 in Si or Ge), this method was 0.10 eV off on average, or 10% of the gap (42% at worst), and mostly too high, where guessing mid-gap is 31% off. That passed our mark. It gave no value for 2 more. For impurities of all sorts it missed our pass mark in Ge, since it lacked over a fifth of the levels and it often mistook the change from one guest to another: 30 levels were 23% of the gap off on average, and mostly too high. The tests of the method as it's run here weren't blind: the calculation, and our rules for which values count, were refined after results on those cases had been seen, though nothing was fitted to them."}, "values": {"host_band_gap_eV": 0.47, "stable_charges": [3, 2, 1, 0], "further_charges_may_be_stable": true, "transition_levels": [{"charges": "+3/+2", "above_valence_band_eV": 0.11, "below_conduction_band_eV": 0.35}, {"charges": "+2/+1", "above_valence_band_eV": 0.22, "below_conduction_band_eV": 0.25, "doubt": "One of its states may have a widely spread carrier, so it is less sure"}, {"charges": "+1/0", "above_valence_band_eV": null, "below_conduction_band_eV": null}]}}}, "agreement": "The functionals r²SCAN, HSE06 and DD-RSH-CAM agree that this defect can turn positive (a donor level), but not on its charges: in r²SCAN it is stable at a charge of +3, +2 and +1; in HSE06 and DD-RSH-CAM at +3, +2, +1 and 0. A level counts here however deep it is, and needn't dope the crystal. In r²SCAN a state at a disputed charge isn't counted, so that difference may not be real. Further charges may be stable in each. Of the levels that can be compared, (+3/+2) differs most: r²SCAN, HSE06 and DD-RSH-CAM put it 47%, 36% and 23% of the way up their gaps, and differ by 24% of the gap. Levels that aren't settled in r²SCAN, HSE06 and DD-RSH-CAM are left out of this comparison, and may differ more. These results aren't independent: the hybrids start from r²SCAN's structures and spins, or from each other's, and try no other charge, and r²SCAN takes HSE06's band edges.", "formation_energy_from_the_elements_in_mid_gap": {"about": "The guest comes from its element at 0 K, and any atom that it replaces returns to its own, so no compound limits their chemical potentials. The Fermi level is in the middle of HSE06's gap, and each method has its own lowest charge there. The elements have r²SCAN's structures and magnetic orders in each method, but for weak moments and moves worth under 0.05 eV, and any change that r²SCAN found in a larger supercell is added in each. Unless it's noted otherwise, the r²SCAN and rev-vdW-DF2 values are VASP's, shifted by our DFT code's difference from it on single points in r²SCAN. The HSE06 value comes from the same code and supercells as its levels, with no dispersion forces. The rev-vdW-DF2 value comes from single points in VASP on r²SCAN's structures and spins, at each charge within 0.5 eV of the lowest in r²SCAN. HSE06's and rev-vdW-DF2's formation energies haven't been checked against measurements.", "r²SCAN": {"program": "VASP, shifted towards our DFT code", "charge": 2, "energy_eV": 6.03}, "HSE06": {"program": "our DFT code", "charge": 2, "energy_eV": 6.18, "by_charge_with_fermi_level_at_valence_band_top_eV": {"+3": 5.17, "+2": 5.44, "+1": 5.83}}, "rev-vdW-DF2": {"program": "VASP, shifted towards our DFT code", "charge": 2, "energy_eV": 5.72}, "agreement": {"on_the_sign": "they agree", "spread_eV": 0.46, "spread_as_percent_of_the_mean_size": 8}}, "explaining_quantities": {"about": "These are for the first supercell, and the charges that came out stable, except those whose energy is only an estimate. Each functional relaxes from the last one's structure, and stops once it's predicted to gain under 8 meV more (16 in r²SCAN, after its first step), so distances may be a few hundredths of an Å off its own minimum, or still the last one's. One k-point can split bonds that should be equal, by as much as 6% for a soft centre in a narrow gap, and so a splitting of that size doesn't show a real distortion. A guest's move off its site may be false too. Orbitals are Kohn–Sham ones at the supercell's one k-point, which misses the band edges, and count from that functional's own valence-band top with no correction for the cell's charge, so they aren't transition levels. The nearest atoms needn't all be bonded.", "host_band_edges_on_r²SCAN's_structure_with_the_mean_potentials_aligned": {"r²SCAN": {"valence_band_top_eV": 0.0, "conduction_band_bottom_eV": 0.29}, "HSE06": {"valence_band_top_eV": -0.31, "conduction_band_bottom_eV": 0.43}}, "host_static_permittivity_in_r²SCAN_principal_values": [49.6, 49.6, 49.6], "r²SCAN": {"moments_and_shares": "within VASP's atomic spheres", "nearest_atoms_of_the_replaced_atom_Å": {"Ru": [2.38, 2.41, 2.41, 2.42, 2.69, 2.69, 2.69], "Si": [2.92, 2.92, 2.93, 2.93, 2.93]}, "by_charge": {"+3": {"no_atom_moved_in_this_functional": true, "nearest_atoms_Å": {"Ru": [2.48, 2.49, 2.5, 2.5, 2.7, 2.71, 2.71], "Si": [3.01, 3.02, 3.03, 3.04, 3.04]}, "guest_off_its_site_Å": 0.03, "largest_move_of_a_host_atom_Å": 0.13, "the_cell's_moment_μB": 0, "highest_filled_orbital": {"eV": -0.15, "percent_on_the_guest": 0}, "lowest_empty_orbital": {"eV": 0.16, "percent_on_the_guest": 1}}, "+2": {"no_atom_moved_in_this_functional": true, "nearest_atoms_Å": {"Ru": [2.49, 2.5, 2.51, 2.51, 2.7, 2.71, 2.72], "Si": [3.02, 3.02, 3.03, 3.04, 3.04]}, "guest_off_its_site_Å": 0.03, "largest_move_of_a_host_atom_Å": 0.14, "the_cell's_moment_μB": 1, "moment_on_the_guest_μB": 0.01, "highest_filled_orbital": {"eV": 0.11, "percent_on_the_guest": 1}, "lowest_empty_orbital": {"eV": 0.19, "percent_on_the_guest": 1}}}}, "HSE06": {"moments_and_shares": "Hirshfeld's and Voronoi's, in our DFT code", "nearest_atoms_of_the_replaced_atom_Å": {"Ru": [2.37, 2.4, 2.4, 2.41, 2.7, 2.71, 2.71], "Si": [2.92, 2.92, 2.93, 2.93, 2.93]}, "by_charge": {"+3": {"nearest_atoms_Å": {"Ru": [2.45, 2.48, 2.48, 2.49, 2.72, 2.72, 2.72], "Si": [3.02, 3.04, 3.04, 3.05, 3.05]}, "guest_off_its_site_Å": 0.04, "largest_move_of_a_host_atom_Å": 0.13, "the_cell's_moment_μB": 0, "highest_filled_orbital": {"eV": -0.22, "percent_on_the_guest": 1}, "lowest_empty_orbital": {"eV": 0.64, "percent_on_the_guest": 1}}, "+2": {"nearest_atoms_Å": {"Ru": [2.46, 2.49, 2.49, 2.49, 2.73, 2.73, 2.74], "Si": [3.03, 3.04, 3.05, 3.05, 3.05]}, "guest_off_its_site_Å": 0.01, "largest_move_of_a_host_atom_Å": 0.13, "the_cell's_moment_μB": 1, "moment_on_the_guest_μB": 0.0, "highest_filled_orbital": {"eV": 0.02, "percent_on_the_guest": 1}, "lowest_empty_orbital": {"eV": 0.67, "percent_on_the_guest": 1}}, "+1": {"nearest_atoms_Å": {"Ru": [2.47, 2.49, 2.5, 2.5, 2.71, 2.74, 2.75], "Si": [3.02, 3.02, 3.04, 3.04, 3.06]}, "guest_off_its_site_Å": 0.02, "largest_move_of_a_host_atom_Å": 0.13, "the_cell's_moment_μB": 2, "moment_on_the_guest_μB": 0.02, "highest_filled_orbital": {"eV": 0.06, "percent_on_the_guest": 1}, "lowest_empty_orbital": {"eV": 0.69, "percent_on_the_guest": 1}}}}, "DD-RSH-CAM": {"moments_and_shares": "Hirshfeld's and Voronoi's, in our DFT code", "nearest_atoms_of_the_replaced_atom_Å": {"Ru": [2.38, 2.41, 2.41, 2.41, 2.69, 2.7, 2.7], "Si": [2.92, 2.92, 2.93, 2.93, 2.93]}, "by_charge": {"+3": {"nearest_atoms_Å": {"Ru": [2.46, 2.49, 2.49, 2.5, 2.71, 2.71, 2.71], "Si": [3.01, 3.03, 3.03, 3.05, 3.05]}, "guest_off_its_site_Å": 0.04, "largest_move_of_a_host_atom_Å": 0.13, "the_cell's_moment_μB": 0, "highest_filled_orbital": {"eV": -0.17, "percent_on_the_guest": 1}, "lowest_empty_orbital": {"eV": 0.36, "percent_on_the_guest": 1}}, "+2": {"nearest_atoms_Å": {"Ru": [2.48, 2.5, 2.5, 2.5, 2.72, 2.73, 2.73], "Si": [3.04, 3.04, 3.05, 3.05, 3.05]}, "guest_off_its_site_Å": 0.01, "largest_move_of_a_host_atom_Å": 0.13, "the_cell's_moment_μB": 1, "moment_on_the_guest_μB": 0.0, "highest_filled_orbital": {"eV": -0.03, "percent_on_the_guest": 1}, "lowest_empty_orbital": {"eV": 0.39, "percent_on_the_guest": 1}}, "+1": {"nearest_atoms_Å": {"Ru": [2.49, 2.5, 2.5, 2.52, 2.7, 2.73, 2.74], "Si": [3.01, 3.02, 3.03, 3.05, 3.06]}, "guest_off_its_site_Å": 0.03, "largest_move_of_a_host_atom_Å": 0.14, "the_cell's_moment_μB": 2, "moment_on_the_guest_μB": 0.01, "highest_filled_orbital": {"eV": 0.0, "percent_on_the_guest": 1}, "lowest_empty_orbital": {"eV": 0.42, "percent_on_the_guest": 1}}}}}, "structure": {"host": {"relaxed_in": "r²SCAN", "relaxed_by": "our DFT code", "cell": {"a": 4.705}, "sites": [["Ru", "4a", 0.1206, 0.1206, 0.1206], ["Si", "4a", 0.4124, 0.4124, 0.4124]], "starting_structure": "a calculated one from the Materials Project"}, "defect_in_r²SCAN": {"supercell_vectors_Å": [[0.0, -4.705, -9.41], [-9.41, 0.0, 4.705], [-4.705, 9.41, 0.0]], "the_16_nearest_atoms_from_the_guest_by_charge_Å": {"+3": [["Ru", -1.42, -1.44, -1.43], ["Ru", 2.27, 1.03, -0.13], ["Ru", -0.12, 2.27, 1.05], ["Ru", 1.04, -0.15, 2.27], ["Ru", -2.52, 0.96, -0.12], ["Ru", 0.99, -0.15, -2.51], ["Ru", -0.13, -2.52, 0.99], ["Si", -1.59, 0.86, -2.41], ["Si", 0.87, -2.43, -1.58], ["Si", -2.42, -1.59, 0.87], ["Si", 0.91, 2.45, -1.55], ["Si", -1.56, 0.91, 2.45], ["Si", 2.45, -1.57, 0.91], ["Ru", -1.33, 3.31, -1.35], ["Ru", -1.35, -1.34, 3.32], ["Ru", 3.32, -1.36, -1.34]], "+2": [["Ru", -1.43, -1.44, -1.44], ["Ru", 2.27, 1.04, -0.14], ["Ru", -0.13, 2.27, 1.05], ["Ru", 1.05, -0.15, 2.28], ["Ru", -0.13, -2.51, 0.98], ["Ru", 0.99, -0.15, -2.51], ["Ru", -2.54, 0.97, -0.13], ["Si", -1.6, 0.86, -2.41], ["Si", 0.86, -2.43, -1.58], ["Si", -2.43, -1.59, 0.87], ["Si", 0.91, 2.45, -1.55], ["Si", 2.44, -1.57, 0.91], ["Si", -1.57, 0.91, 2.45], ["Ru", -1.34, 3.31, -1.35], ["Ru", -1.36, -1.33, 3.32], ["Ru", 3.32, -1.37, -1.33]]}}}, "notes": {"on all the methods": ["Charges from +3 to +1 were calculated, in a supercell of 72 atoms whose images lie 10.5 Å apart. There, at one mean-value k-point, away from Γ, VASP relaxed 31 defect structures with PBEsol, and then, with r²SCAN, the best at each charge that the defect held. A relaxation stops, often at its first step in the second functional, once it is predicted to gain under 4 meV more in the first or 8 meV in the second (16 after its first step), and that gain is counted. One that runs out of steps may have up to 50 meV left. The size correction (after Kumagai and Oba) uses a static permittivity of 50. Across a direct gap of only 0.43 eV that permittivity may be too large, and so the correction too small. Of the structures in PBEsol, 20 began from random distortions, at charges of +3, +2 and +1, and seven of these came to no usable end. Where PBEsol left other forms near the best there, the lowest few were relaxed in r²SCAN too. That stage found no clearly lower state that is counted.", "Only the nearest neighbours are listed, so longer bonds may be left out.", "Every value leaves out spin–orbit coupling, which in r²SCAN narrows the host's gap by 0.07 eV (25%).", "The host was relaxed with its symmetry kept. On a coarser k-mesh that both codes took, VASP's gap with the supercell's PAW files differs from our DFT code's in HSE06 by −0.002 eV (−0.3%), and in DD-RSH-CAM by −0.002 eV (−0.4%).", "DD-RSH-CAM's share of exact exchange comes from the electronic permittivity in r²SCAN, and wasn't made self-consistent. Fitted to the screening in the random-phase approximation on r²SCAN's bands, its inverse range is 1.54 Å⁻¹.", "The search can still miss a lower structure. In 91 settled defects of a random sample, twelve further random starting structures at each charge that they held lowered the least energy at some Fermi level by over 0.1 eV in 11, in r²SCAN's first supercell. The median of those falls was 0.4 eV (17% of the gap), and the largest 1.9 eV. Counting unstable charges too, 27 of 424 states fell by over 0.1 eV. This record's values include no such further random structures.", "To scale any error here, 0.1 eV is 13% of this crystal's gap in HSE06. The tests and other runs of ours that the methods' notes cite mostly used earlier builds of the programs."], "on r²SCAN": ["Aligned by the mean electrostatic potential, HSE06's valence-band top lies 0.31 eV below r²SCAN's, and its conduction-band bottom 0.14 eV above r²SCAN's, whose gap is 0.29 eV with the supercell's settings. Unless it is said below, a deep level stays put while those edges move, so its depth changes by that edge's shift.", "With r²SCAN, VASP also relaxed the states that are stable or nearly so in a larger supercell, of 160 atoms whose images lie 14.1 Å apart, and corrected them likewise. That changed their energies by −0.04 eV at +3, −0.01 eV at +2 and +0.07 eV at +1. In that cell they and the perfect crystal were last relaxed with four k-points in place of one, which by itself changed their energies by up to 0.02 eV, except that a state with a trapped or a widely spread carrier kept one, and takes that change from a state without it. The results include those changes, while the structures and the relaxation that follows a capture are the first cell's. Any other charge takes the change of the nearest one that was repeated. Counting from the valence-band top, the first cell alone gave (+3/+2) at 0.32 eV; (+2/+1) at 0.69 eV; (+1/0) shallow, about 0.011 eV from the conduction-band bottom by a hydrogen-like model.", "The level (+2/+1) isn't given: a further electron may well be held like the one before it, but this method can't show how deeply. It isn't known whether the defect can turn negative.", "At a charge of +3, it has 7 Ru at 2.48 to 2.71 Å and 3 Si at 3.02 Å, where Si had 7 Ru at 2.38 to 2.70 Å and 3 Si at 2.92 Å. At a charge of +2, with one unpaired electron, it has 7 Ru at 2.49 to 2.72 Å and 4 Si at 3.03 Å, where Si had 7 Ru at 2.38 to 2.70 Å and 4 Si at 2.92 Å.", "At a charge of +3 the defect can capture an electron from the conduction-band bottom, which frees 0.39 eV. The atoms then move, by 0.5 amu^½ Å in mass-weighted distance. Any error in HSE06's gap passes into these energies. With the atoms held, the captured electron's level lies near its band as the supercell's own run has that, which needn't be at the edge from which these energies count. So it may be mixed with that band's states, which would weaken the forces, and the relaxation energy, the phonons' energy, the Huang–Rhys factor, the barrier and any emission aren't settled. In our tests of an earlier version of this method in GaN, emission peaks were 0.15 to 0.9 eV too low, or 4 to 26% of its gap.", "These further numbers aren't settled. By r²SCAN's own states, at +3, +2 and +1, (+2/+1) lies 0.02 eV inside the conduction band. A carrier in a wide orbital is counted from its band edge there, and moves with it from r²SCAN to HSE06. The energy of so spread an electron depends on the cell. At its one k-point, the perfect crystal's lowest empty level lies 0.01 eV above the conduction-band bottom.", "Whether a charge more negative than +1 is stable isn't known, since that turns on an energy that this method can't give.", "These numbers aren't settled, and are only for information. With the Fermi level at the valence-band top, the formation energy came out at 5.73 eV or less at a charge of +1 and 6.46 eV or less at 0. A bound isn't a run's energy, but that of the next charge with a weakly bound carrier added.", "I₂ is taken as no richer than at 1000 K and 1 bar, and all else is at 0 K.", "The chemical potentials rest on energies at 0 K in r²SCAN, by our DFT code, of the elements, the host and any competing phases, each relaxed within its symmetry and searched for lower magnetic states in small cells. Those phases were picked from lists of known and predicted crystals by earlier calculations and learned potentials' estimates, so one may have been missed. Unmeasured cells that seem to be only the host with a little of the guest weren't counted."], "on HSE06": ["Our DFT code then relaxed the perfect cell and four of the defect's structures in HSE06, on the same lattice. The perfect cell's atoms moved by up to 0.02 Å, which gained 0.09 eV, and the defect's structures were given the same moves beforehand. The valence-band top and the gap of 0.74 eV are HSE06's by our DFT code for the crystal's own cell, whose atoms were relaxed likewise, but on a k-mesh and with its symmetry kept. That hardly changed the gap.", "A carrier that is widely spread in r²SCAN isn't shown to be localised in the hybrid. Such an electron's level is less sure.", "At each structure's end our DFT code searched for a lower electronic state, with the net spin free. The atoms were held in that search, so it can miss a state that is lower only once they have moved. At a charge of +1 the state that counts is that search's, with two unpaired electrons, and lies 0.20 eV below the state with no net spin from which the search began, which is part of its gain on relaxing.", "With r²SCAN, VASP also relaxed the states that are stable or nearly so in a larger supercell, of 160 atoms whose images lie 14.1 Å apart, and corrected them likewise. That changed their energies by −0.04 eV at +3, −0.01 eV at +2 and +0.07 eV at +1. In that cell they and the perfect crystal were last relaxed with four k-points in place of one, which by itself changed their energies by up to 0.02 eV, except that a state with a trapped or a widely spread carrier kept one, and takes that change from a state without it. HSE06 wasn't run in that cell, and its energies at those charges are given the same changes. Any other charge takes the change of the nearest one that was repeated.", "As the Fermi level rises through the gap, the defect's charge goes from +3 to +2, then +1, then 0. (+3/+2) lies 0.27 eV above the valence-band top and 0.47 eV below the conduction-band bottom. (+2/+1) lies 0.39 eV above the valence-band top and 0.35 eV below the conduction-band bottom. (+1/0) isn't settled: at a charge of 0, a further electron may well be held like the one before it, but this method can't show by how much. It isn't known whether the defect can turn negative.", "Counting from the valence-band top, the study from r²SCAN's energies, in the same gap, has (+3/+2) at 0.35 eV; (+2/+1) not settled; (+1/0) not settled. Not all of that study's levels are settled.", "At a charge of +3, it has 7 Ru at 2.45 to 2.72 Å, where Si had 7 Ru at 2.36 to 2.72 Å. At a charge of +2, with one unpaired electron and 64% of the atoms' spin on three Ru, it has 7 Ru at 2.46 to 2.74 Å, where Si had 7 Ru at 2.36 to 2.72 Å. At a charge of +1, with two unpaired electrons and 70% of the atoms' spin on six Ru, it has 7 Ru at 2.47 to 2.75 Å, where Si had 7 Ru at 2.36 to 2.72 Å.", "The defect's own relaxation in HSE06 gained 0.02 eV at +3, 0.07 eV at +2 and 0.22 eV at +1.", "The following capture's numbers are only for information, and aren't settled, since a carrier has a wide orbital, which so small a cell confines. At a charge of +1 the defect can capture a hole from the valence-band top, which frees 0.39 eV. The atoms then move, by 1.2 amu^½ Å in mass-weighted distance, and give 0.15 eV to phonons, so the emission peaks at 0.24 eV. Of that relaxation, 0.03 eV is the correction for the cell's size, mostly for the ions' polarisation beyond it. The motion and its forces are only those within the cell. By the forces that set off that motion, the phonons' mean energy is 33 meV, and so the Huang–Rhys factor is 4.4. That makes the band 0.16 eV wide at half its height in the cold, and 0.22 eV at 300 K. The two states' parabolas cross 0.10 eV up, which is the classical barrier to capture without light. Any error in HSE06's gap passes into these energies.", "That near the valence-band top, and at so high a charge, (+3/+2) may not lie in the gap at all, given the error of the correction for the cell's size.", "The charge +2 is stable by only 0.06 eV, which is within this method's error, so it may not be stable at all."], "on DD-RSH-CAM": ["Our DFT code then relaxed the perfect cell and four of the defect's structures in DD-RSH-CAM, on the same lattice. The perfect cell's atoms moved by up to 0.01 Å, which gained 0.03 eV, and the defect's structures were given the same moves beforehand. The valence-band top and the gap of 0.47 eV are DD-RSH-CAM's by our DFT code for the crystal's own cell, whose atoms were relaxed likewise, but on a k-mesh and with its symmetry kept. That hardly changed the gap. DD-RSH-CAM's share of exact exchange falls from 100% at short range to 3% at long range, which is the inverse of the crystal's electronic permittivity, and is half way between at 0.3 Å. Where a band edge is made of d levels whose shell isn't full, DD-RSH-CAM's gap can be far too wide: by 1 to 3 eV in the monoxides from MnO to NiO (Liu et al., 2020, J. Phys.: Condens. Matter 32, 015502). In our tests it is 0.7 eV too wide in TiO₂, whose shell is empty, and in LiCoO₂, whose cobalt has no moment, it is 6.5 eV where HSE06 gives 4.2.", "A carrier that is widely spread in r²SCAN isn't shown to be localised in the hybrid. Such an electron's level is less sure.", "At each structure's end our DFT code searched for a lower electronic state, with the net spin free. The atoms were held in that search, so it can miss a state that is lower only once they have moved. At a charge of +1 the state that counts is that search's, with two unpaired electrons, and lies 0.12 eV below the state with no net spin from which the search began, which is part of its gain on relaxing.", "With r²SCAN, VASP also relaxed the states that are stable or nearly so in a larger supercell, of 160 atoms whose images lie 14.1 Å apart, and corrected them likewise. That changed their energies by −0.04 eV at +3, −0.01 eV at +2 and +0.07 eV at +1. In that cell they and the perfect crystal were last relaxed with four k-points in place of one, which by itself changed their energies by up to 0.02 eV, except that a state with a trapped or a widely spread carrier kept one, and takes that change from a state without it. DD-RSH-CAM wasn't run in that cell, and its energies at those charges are given the same changes. Any other charge takes the change of the nearest one that was repeated.", "As the Fermi level rises through the gap, the defect's charge goes from +3 to +2, then +1, then 0. (+3/+2) lies 0.11 eV above the valence-band top and 0.35 eV below the conduction-band bottom. (+2/+1) lies 0.22 eV above the valence-band top and 0.25 eV below the conduction-band bottom. (+1/0) isn't settled: at a charge of 0, a further electron may well be held like the one before it, but this method can't show by how much. It isn't known whether the defect can turn negative.", "Counting from the valence-band top, the study from r²SCAN's energies, in HSE06's gap of 0.7 eV, has (+3/+2) at 0.35 eV; (+2/+1) not settled; (+1/0) not settled. That puts (+3/+2) 0.39 eV below HSE06's conduction-band bottom. Not all of that study's levels are settled.", "At a charge of +3, it has 7 Ru at 2.46 to 2.71 Å, where Si had 7 Ru at 2.37 to 2.71 Å. At a charge of +2, with one unpaired electron and 60% of the atoms' spin on three Ru, it has 7 Ru at 2.48 to 2.73 Å, where Si had 7 Ru at 2.37 to 2.71 Å. At a charge of +1, with two unpaired electrons and 65% of the atoms' spin on six Ru, it has 7 Ru at 2.49 to 2.74 Å and 3 Si at 3.02 Å, where Si had 7 Ru at 2.37 to 2.71 Å and 3 Si at 2.93 Å.", "The defect's own relaxation in DD-RSH-CAM gained 0.02 eV at +3, 0.04 eV at +2 and 0.14 eV at +1.", "The following capture's numbers are only for information, and aren't settled, since a carrier has a wide orbital, which so small a cell confines. At a charge of +2 the defect can capture an electron from the conduction-band bottom, which frees 0.25 eV. The atoms then move, by 1.2 amu^½ Å in mass-weighted distance, and give 0.08 eV to phonons, so the emission peaks at 0.17 eV. They relax too little within the cell for the phonons' energy to be told from noise, but by a classical estimate the band is 0.15 eV wide at half its height at 300 K. As it came, that energy is 27 meV, for a Huang–Rhys factor of 3.0, which is only for information. The two states' parabolas cross 0.09 eV up, which is the classical barrier to capture without light. Any error in DD-RSH-CAM's gap passes into these energies.", "That near the valence-band top, and at so high a charge, (+3/+2) and (+2/+1) may not lie in the gap at all, given the error of the correction for the cell's size.", "The charge +2 is stable by only 0.06 eV, which is within this method's error, so it may not be stable at all."]}, "run_times": ["HSE06 single point, with a search for lower states, in our DFT code, 2 runs (72 atoms): 328 to 2,940 s each on 8 vCPUs (AMD EPYC, Intel Xeon).", "HSE06 relaxation, with a search for lower states, in our DFT code, 5 runs (72 atoms): 187 to 2,837 s each on 8 vCPUs (AMD EPYC, Intel Xeon).", "HSE06 band edges of the host in our DFT code (8 atoms): 9 s on 16 vCPUs (AMD EPYC).", "HSE06 relaxation of the host's own cell in our DFT code (8 atoms): 15 s on 8 vCPUs (AMD EPYC).", "HSE06 band edges of the host in our DFT code (8 atoms): 16 s on 8 vCPUs (Intel Xeon).", "DD-RSH-CAM single point, with a search for lower states, in our DFT code, 2 runs (72 atoms): 441 to 1,071 s each on 8 vCPUs (AMD EPYC, Intel Xeon).", "DD-RSH-CAM relaxation, with a search for lower states, in our DFT code, 5 runs (72 atoms): 166 to 8,332 s each on 8 vCPUs (AMD EPYC, Intel Xeon).", "DD-RSH-CAM band edges of the host in our DFT code (8 atoms): 11 s on 16 vCPUs (AMD EPYC).", "DD-RSH-CAM relaxation of the host's own cell in our DFT code (8 atoms): 20 s on 8 vCPUs (AMD EPYC).", "DD-RSH-CAM band edges of the host in our DFT code (8 atoms): 23 s on 8 vCPUs (AMD EPYC).", "HSE06 single point of a reference in our DFT code, 2 runs (2 to 4 atoms): 9 to 65 s each on 8 vCPUs (AMD EPYC, Intel Xeon).", "r²SCAN single point, with a search for lower states, in our DFT code, 3 runs (72 atoms): 156 to 452 s each on 8 vCPUs (Intel Xeon).", "r²SCAN single point of a reference in our DFT code, 2 runs (2 to 4 atoms): 3 to 11 s each on 8 vCPUs (AMD EPYC)."]}